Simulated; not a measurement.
{"material": "amorphous Ge₃₅Sb₃₁Se₂₅S₉", "family": "infrared chalcogenide glasses", "design": {"base": "Ge", "second": "Se", "second_percent": 25, "third": "Sb", "third_percent": 31, "fourth": "S", "fourth_percent": 9}, "nominal_atomic_percent": {"Ge": 35.0, "S": 9.0, "Sb": 31.0, "Se": 25.0}, "method": "One cell of this glass, which learned potentials quenched from the melt and DFT then relaxed. One cell's values scatter about the glass's. The melts were cooled under a load, which was chosen to bring six trial glasses near their measured densities. So fast a quench leaves more disorder than a real glass has, and the composition may really crystallise or unmix. VASP then calculated the cells in r²SCAN+rVV10 at one k-point, without spin. A cell counts as relaxed if no force is over 0.15 eV/Å. A learned potential proposes how the ions follow a strain or a field, and directions in which it slides are pinned. That can leave one cell's modulus a fifth too high. The moduli are Voigt's averages, an upper bound. Neighbours are counted within 0.4 Å of the sum of their covalent radii but not across four-membered rings, and their means are over the atoms. The mean bond length averages each kind of bond's median. The formation energy is from the elements' crystals and molecules, whose runs had their own cutoff and k-meshes, with no correction. The electrons' responses are plain r²SCAN's. The spectrum is of independent electrons on a finer mesh, with the empty bands raised by HSE06's shift. Tauc's line is fitted where α is 100,000 to 400,000 per cm. The index is at 1550 nm, from that spectrum alone. The index leaves out the defects' absorption, below the Tauc gap or under 0.25 eV in r²SCAN. A nearly gapless cell's index can be a fifth from the others'.", "check_against_measurements": {"summary": "Against measurements on chalcogenide films and glasses, this method's mean error, and its root-mean-square error in a change, were: density 3% low and 4% (32 cases, and 1 with no value); Young's modulus 14% low and 20% (32 cases); index 7% high and 11% (18 cases); dielectric constant κ 4% high and 24% (8 cases, and 2 with no value); Tauc gap 22% low and 29% (27 cases). Over amorphous materials of all sorts, they were 1% high and 2% for 50 bond lengths, and 1% high and 13% for 53 coordination numbers. Between like materials the Tauc gap did no better than predicting no change. There were too few cases to judge dielectric constant κ. No formation energy or thermal conductivity was compared.", "properties": {"density": {"bar": "met", "least_change_taken_as_resolved": "10%"}, "Young's modulus": {"bar": "missed, with an error in a change of 20%, against a bar of 13% and 44% for predicting no change", "least_change_taken_as_resolved": "22%"}, "refractive index": {"bar": "missed, with an error in a change of 11%, against a bar of 3.5% and 22% for predicting no change", "least_change_taken_as_resolved": "13%"}, "mean bond length": {"bar": "missed, with an error in a change of 2.7% among films, against a bar of 2% and 22% for predicting no change", "least_change_taken_as_resolved": "4%"}, "mean coordination number": {"bar": "missed, with an error in a change of 13% (15% among films), against a bar of 10% and 69% for predicting no change", "least_change_taken_as_resolved": "17%"}}, "failed": {"Tauc gap, between like materials": "an error in a change of 29%, against a bar of 9% and 24% for predicting no change"}}, "atoms_in_the_cell": {"Ge": 36, "S": 9, "Sb": 32, "Se": 26}, "density_g_per_cm3": 5.043, "youngs_modulus_gpa": 32.186, "mean_coordination": 3.049, "mean_bond_length_angstrom": 2.58, "formation_energy_ev_per_atom": -0.035, "refractive_index": 4.207, "tauc_gap_ev": 0.443, "bulk_modulus_gpa": 22.183, "shear_modulus_gpa": 12.791, "hse06_gap_between_levels_at_gamma_ev": 0.682, "failures": ["It gave no response to a field. Its ε∞ was very uneven or far too large, as a level in the gap can make it, and is left out."], "structure_from_the_learned_potential": {"cubic_cell_side_angstrom": 14.244, "positions_angstrom": {"Ge": [[2.209, 2.969, 11.152], [3.15, 1.673, 13.18], [13.647, 2.145, 12.594], [12.16, 3.892, 11.4], [10.769, 5.305, 1.602], [9.912, 7.218, 0.151], [8.095, 2.841, 9.861], [7.375, 9.668, 4.847], [8.698, 2.737, 13.674], [2.218, 10.907, 3.194], [11.166, 5.865, 4.016], [7.226, 13.115, 6.271], [11.589, 10.252, 9.611], [8.17, 5.012, 11.244], [11.663, 4.976, 9.118], [6.972, 5.509, 3.893], [12.217, 13.793, 2.984], [0.317, 12.525, 13.101], [7.952, 10.18, 9.185], [10.17, 0.705, 13.939], [8.972, 3.081, 6.268], [10.464, 13.217, 1.42], [11.026, 7.227, 12.052], [3.039, 0.702, 4.347], [14.152, 12.52, 8.344], [13.744, 5.752, 0.567], [9.831, 11.768, 12.12], [3.135, 14.177, 8.133], [4.847, 12.421, 9.33], [1.182, 1.77, 7.159], [10.85, 3.012, 7.822], [3.275, 9.636, 0.191], [6.547, 6.862, 1.814], [9.067, 5.262, 5.174], [7.02, 7.83, 6.471], [7.669, 2.027, 2.886]], "S": [[12.069, 9.173, 11.525], [0.547, 1.267, 10.649], [1.497, 4.698, 0.15], [11.11, 12.306, 10.324], [7.708, 6.772, 14.076], [10.045, 4.251, 12.525], [1.883, 12.313, 7.144], [5.556, 6.54, 5.343], [8.863, 6.605, 6.921]], "Sb": [[6.005, 9.321, 2.597], [5.627, 2.828, 13.35], [5.125, 4.93, 9.373], [1.556, 7.04, 9.93], [3.046, 13.251, 13.419], [3.987, 10.177, 8.088], [11.86, 2.06, 3.824], [5.32, 12.109, 12.011], [2.357, 9.818, 10.487], [14.161, 10.557, 1.9], [3.295, 4.831, 7.072], [6.272, 1.189, 11.054], [1.354, 13.054, 10.544], [11.515, 11.282, 14.142], [7.694, 10.562, 0.726], [8.157, 12.672, 2.601], [9.276, 11.522, 5.01], [0.283, 13.439, 1.771], [3.931, 2.235, 2.299], [12.744, 1.67, 6.54], [1.227, 2.292, 0.674], [6.05, 8.331, 8.903], [4.138, 11.788, 1.529], [1.22, 12.953, 4.566], [11.809, 13.347, 7.235], [2.513, 7.577, 1.81], [10.134, 9.44, 1.623], [4.614, 9.308, 12.15], [6.073, 0.724, 1.061], [13.649, 7.304, 5.886], [9.347, 0.963, 4.73], [12.253, 11.847, 4.819]], "Se": [[9.831, 6.466, 9.994], [2.545, 7.265, 7.525], [7.304, 12.522, 8.797], [2.876, 8.797, 4.117], [13.152, 6.006, 12.206], [6.058, 3.298, 4.207], [1.601, 2.547, 4.874], [0.931, 10.092, 13.715], [12.791, 6.962, 8.341], [3.624, 5.99, 11.18], [4.583, 0.529, 6.176], [4.225, 2.363, 9.696], [5.733, 11.309, 5.484], [12.132, 0.304, 12.61], [12.365, 3.717, 0.861], [4.452, 5.9, 1.234], [7.071, 2.81, 7.653], [1.195, 3.909, 8.325], [13.207, 4.937, 4.864], [11.577, 8.158, 4.505], [8.319, 10.003, 11.536], [13.632, 10.152, 8.386], [10.203, 1.657, 9.656], [9.969, 9.675, 7.983], [8.546, 13.744, 12.583], [8.702, 3.937, 1.635]]}}, "structure_relaxed_by_dft": {"cubic_cell_side_angstrom": 14.285, "positions_angstrom": {"Ge": [[2.215, 2.966, 11.2], [3.185, 1.606, 13.077], [13.773, 2.385, 12.579], [12.16, 4.058, 11.382], [10.851, 5.303, 1.566], [10.059, 7.334, 0.173], [8.012, 2.677, 9.899], [6.929, 10.116, 4.935], [8.78, 2.782, 13.574], [2.241, 10.703, 3.218], [11.329, 5.841, 3.973], [7.452, 13.218, 6.336], [11.806, 10.296, 9.92], [8.082, 4.943, 11.056], [11.465, 4.99, 9.113], [7.109, 5.677, 3.894], [12.437, 13.841, 2.94], [13.574, 12.788, 13.21], [8.165, 10.182, 9.333], [10.285, 0.752, 14.05], [9.018, 3.333, 6.367], [10.575, 13.274, 1.492], [10.934, 7.373, 11.933], [2.986, 0.628, 4.38], [14.065, 12.667, 8.463], [13.81, 5.694, 0.521], [9.865, 11.807, 12.276], [2.982, 0.04, 8.13], [4.969, 12.486, 9.399], [1.052, 1.74, 7.145], [10.924, 2.96, 7.862], [3.229, 9.521, 0.17], [6.588, 6.967, 1.784], [9.181, 5.552, 5.187], [6.913, 8.13, 6.395], [7.7, 2.233, 2.846]], "S": [[12.298, 9.287, 11.832], [0.55, 1.302, 10.586], [1.569, 4.656, 0.189], [11.146, 12.366, 10.485], [7.795, 6.906, 14.157], [10.046, 4.371, 12.398], [1.768, 12.384, 7.076], [5.635, 6.578, 5.387], [9.079, 7.577, 6.116]], "Sb": [[5.975, 9.485, 2.538], [5.637, 2.736, 13.357], [5.14, 4.765, 9.311], [1.743, 6.959, 10.036], [3.068, 13.215, 13.187], [4.142, 10.156, 8.253], [11.947, 2.014, 3.854], [5.447, 12.059, 12.071], [2.526, 9.755, 10.624], [14.221, 10.452, 1.799], [3.252, 4.758, 7.025], [6.218, 1.005, 11.101], [1.08, 13.158, 11.035], [11.474, 11.176, 0.069], [7.805, 10.712, 0.826], [8.252, 12.853, 2.735], [9.262, 11.402, 4.998], [0.396, 13.375, 1.486], [3.86, 2.332, 2.516], [12.661, 1.427, 6.57], [1.468, 2.206, 0.755], [6.247, 8.331, 8.958], [4.087, 11.657, 1.519], [1.248, 12.752, 4.647], [11.62, 13.142, 7.143], [2.564, 7.427, 1.783], [10.031, 9.34, 1.964], [4.78, 9.224, 12.302], [5.96, 0.816, 1.187], [13.81, 7.105, 6.074], [9.311, 1.189, 4.724], [12.558, 11.896, 4.793]], "Se": [[9.256, 5.929, 9.16], [2.759, 7.218, 7.646], [7.452, 12.495, 8.837], [3.024, 8.631, 4.117], [13.157, 6.098, 12.304], [6.187, 3.505, 4.25], [1.272, 2.287, 4.773], [0.938, 9.918, 13.74], [12.727, 6.908, 8.463], [3.825, 5.893, 11.237], [4.408, 0.81, 6.282], [4.2, 2.259, 9.724], [5.477, 11.904, 5.464], [12.172, 0.505, 12.515], [12.408, 3.649, 0.82], [4.565, 5.853, 1.186], [7.085, 2.732, 7.635], [1.037, 3.97, 8.139], [13.181, 4.776, 5.069], [12.046, 8.095, 4.385], [8.411, 9.986, 11.718], [13.8, 10.25, 8.62], [10.144, 1.559, 9.643], [10.24, 9.524, 8.332], [8.618, 13.82, 12.696], [8.694, 4.042, 1.487]]}}, "run_times": ["melt and quench on a learned NEP in LAMMPS, and an anneal on PET-MAD-S 1.6, 6 runs (97 to 103 atoms): 1,100 to 1,210 s each on 4 vCPUs (AMD EPYC).", "r²SCAN+rVV10 relaxation in VASP, 6 runs (97 to 103 atoms): 847 to 1,423 s each on 16 vCPUs (AMD EPYC, Intel Xeon).", "r²SCAN response to a field in VASP, 3 runs (97 to 103 atoms): 1,468 to 2,233 s each on 16 vCPUs (Intel Xeon).", "r²SCAN+rVV10 force constants in VASP, 3 runs (97 to 103 atoms): 331 to 763 s each on 16 vCPUs (AMD EPYC, Intel Xeon).", "r²SCAN+rVV10 elastic constants in VASP, 6 runs (97 to 103 atoms): 843 to 1,331 s each on 16 vCPUs (AMD EPYC, Intel Xeon).", "HSE06 levels in VASP, 4 runs (97 to 103 atoms): 147 to 238 s each on 16 vCPUs (AMD EPYC, Intel Xeon).", "r²SCAN optical spectrum in VASP, 4 runs (97 to 103 atoms): 411 to 827 s each on 16 vCPUs (AMD EPYC, Intel Xeon).", "r²SCAN response to a field in VASP, with no result: 67 s on 16 vCPUs (AMD EPYC)."]}